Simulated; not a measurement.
{"formula": "Al8SbAs7", "space_group": "F-43m", "property": "a dopant's or impurity's charge states, levels and formation energy", "of": {"defect": "N on As's site", "site": ["As", "24g", 0.5005, 0.25, 0.25]}, "series": ["Guests on As's site in Al8SbAs7 (F-43m)", "N on As's site in different crystals"], "results": {"r²SCAN": {"method": {"name": "r²SCAN supercell at one k-point, searched from several starting structures in PBEsol, corrected for its size, and set against HSE06's band edges, with the energies of the states that are stable or nearly so from a larger supercell of 128 atoms at four k-points", "program": "VASP 6.6.1 for the supercells and the alignment of the band edges, and our DFT code for the host's permittivities, gap in HSE06 and competing phases, with our own scripts for the search, the relaxations and the size correction", "known_error": "As it's run here, against 16 measured levels of s and p elements on a site (12 in Si or Ge), this method was 0.09 eV off on average, or 7% of the gap (34% at worst), where guessing mid-gap is 31% off. That passed our mark. It gave no value for 2 more. The tests of the method as it's run here weren't blind: the calculation, and our rules for which values count, were refined after results on those cases had been seen, though nothing was fitted to them. Formation energies were checked only for 8 interstitial 3d metals in Si, and were 0.43 eV (16%) from measured ones on average, and mostly too low.", "formation_energies": "They are VASP's, all raised by 0.12 eV, which is our DFT code's difference from it on single points at a charge of 0, each with its own elements. That is because VASP's PAW files here are lighter."}, "values": {"host_band_gap_in_HSE06_eV": 1.65, "stable_charges": [0], "transition_levels": [], "formation_energy_with_fermi_level_at_valence_band_top_eV": {"0": 2.41, "-1": 4.24, "-2": 6.35}, "formation_energy_with_fermi_level_in_mid_gap_eV": 2.41, "growth_for_these_energies": {"favours_the_defect": "most", "chemical_potentials_from_elements_at_0_K_eV": {"N": -2.71, "As": -0.71}, "in_equilibrium_with": ["the phases into which the crystal would decompose, in its place", "solid AlAs from the Materials Project", "solid AlN from the Materials Project"]}}, "bader_charges": {"method": "Bader's partition of r²SCAN's density in our DFT code, on VASP's structures and spins, in units of e. They are usually much smaller than formal charges.", "by_the_cell's_charge": {"0": {"guest": -2.45, "atom_that_it_replaces": -2.09, "nearest_neighbours": [{"element": "Al", "count": 4, "mean_charge": 2.13, "in_the_perfect_crystal": 2.08}]}}}, "second_code": {"method": "Our DFT code repeated the stable states in r²SCAN as single points on VASP's structures and spins, with its own PAW files and its own energies of the elements. It then searched each for a lower electronic state, with the spin free and the atoms held. The structures, the band edges, any change in a larger supercell and any hydrogen-like estimate are taken from the first calculation, so those aren't checked.", "formation_energy_from_the_elements_in_mid_gap": {"VASP_eV": 0.29, "dft_eV": 0.41, "difference_as_percent": 40.3}, "search_by_charge": {"0": "It found no state more than 0.05 eV lower."}}}, "HSE06": {"method": {"name": "HSE06 supercell at one k-point, with the atoms relaxed from where r²SCAN left them after a search in PBEsol, and corrected for its size, with r²SCAN's changes of energy in a larger supercell of 128 atoms at four k-points", "program": "Our DFT code, after the semilocal runs in VASP 6.6.1, with our own scripts for the search, the relaxations and the size correction", "known_error": "As it's run here, against 18 measured levels of s and p elements on a site (13 in Si or Ge), this method was 0.08 eV off on average, or 9% of the gap (36% at worst), and mostly too high, where guessing mid-gap is 32% off. That passed our mark. The tests of the method as it's run here weren't blind: the calculation, and our rules for which values count, were refined after results on those cases had been seen, though nothing was fitted to them."}, "values": {"host_band_gap_eV": 1.66, "stable_charges": [0], "transition_levels": []}}, "DD-RSH-CAM": {"method": {"name": "DD-RSH-CAM supercell at one k-point, with the atoms relaxed from where r²SCAN left them after a search in PBEsol, and corrected for its size, with r²SCAN's changes of energy in a larger supercell of 128 atoms at four k-points", "program": "Our DFT code, after the semilocal runs in VASP 6.6.1, with our own scripts for the search, the relaxations and the size correction", "known_error": "As it's run here, against 16 measured levels of s and p elements on a site (13 in Si or Ge), this method was 0.10 eV off on average, or 10% of the gap (42% at worst), and mostly too high, where guessing mid-gap is 31% off. That passed our mark. It gave no value for 2 more. The tests of the method as it's run here weren't blind: the calculation, and our rules for which values count, were refined after results on those cases had been seen, though nothing was fitted to them."}, "values": {"host_band_gap_eV": 1.78, "stable_charges": [0], "transition_levels": []}}}, "agreement": "The functionals r²SCAN, HSE06 and DD-RSH-CAM agree that this defect stays neutral, with no donor or acceptor level. These results aren't independent: the hybrids start from r²SCAN's structures and spins, or from each other's, and try no other charge, and r²SCAN takes HSE06's band edges.", "formation_energy_from_the_elements_in_mid_gap": {"about": "The guest comes from its element at 0 K, and any atom that it replaces returns to its own, so no compound limits their chemical potentials. The Fermi level is in the middle of HSE06's gap, and each method has its own lowest charge there. The elements have r²SCAN's structures and magnetic orders in each method, but for weak moments and moves worth under 0.05 eV, and any change that r²SCAN found in a larger supercell is added in each. Unless it's noted otherwise, the r²SCAN and rev-vdW-DF2 values are VASP's, shifted by our DFT code's difference from it on single points in r²SCAN. The HSE06 value comes from the same code and supercells as its levels, with no dispersion forces. The rev-vdW-DF2 value comes from single points in VASP on r²SCAN's structures and spins, at each charge within 0.5 eV of the lowest in r²SCAN. HSE06's and rev-vdW-DF2's formation energies haven't been checked against measurements.", "r²SCAN": {"program": "VASP, shifted towards our DFT code", "charge": 0, "energy_eV": 0.41}, "HSE06": {"program": "our DFT code", "charge": 0, "energy_eV": 0.63, "by_charge_with_fermi_level_at_valence_band_top_eV": {"0": 0.63}}, "rev-vdW-DF2": {"program": "VASP, shifted towards our DFT code", "charge": 0, "energy_eV": -0.09}, "agreement": {"on_the_sign": "too near zero to tell", "spread_eV": 0.72, "spread_as_percent_of_the_mean_size": 191}}, "explaining_quantities": {"about": "These are for the first supercell, and the charges that came out stable, except those whose energy is only an estimate. Each functional relaxes from the last one's structure, and stops once it's predicted to gain under 8 meV more (16 in r²SCAN, after its first step), so distances may be a few hundredths of an Å off its own minimum, or still the last one's. One k-point can split bonds that should be equal, by as much as 6% for a soft centre in a narrow gap, and so a splitting of that size doesn't show a real distortion. A guest's move off its site may be false too. Orbitals are Kohn–Sham ones at the supercell's one k-point, which misses the band edges, and count from that functional's own valence-band top with no correction for the cell's charge, so they aren't transition levels. The nearest atoms needn't all be bonded.", "host_band_edges_on_r²SCAN's_structure_with_the_mean_potentials_aligned": {"r²SCAN": {"valence_band_top_eV": 0.0, "conduction_band_bottom_eV": 1.37}, "HSE06": {"valence_band_top_eV": -0.25, "conduction_band_bottom_eV": 1.4}}, "host_static_permittivity_in_r²SCAN_principal_values": [10.5, 10.5, 10.5], "r²SCAN": {"moments_and_shares": "within VASP's atomic spheres", "nearest_atoms_of_the_replaced_atom_Å": {"Al": [2.46, 2.46, 2.48, 2.48]}, "by_charge": {"0": {"nearest_atoms_Å": {"Al": [2.02, 2.02, 2.05, 2.05]}, "guest_off_its_site_Å": 0.01, "largest_move_of_a_host_atom_Å": 0.44, "the_cell's_moment_μB": 0, "highest_filled_orbital": {"eV": -0.07, "percent_on_the_guest": 0}, "lowest_empty_orbital": {"eV": 1.65, "percent_on_the_guest": 10}}}}, "HSE06": {"moments_and_shares": "Hirshfeld's and Voronoi's, in our DFT code", "nearest_atoms_of_the_replaced_atom_Å": {"Al": [2.46, 2.46, 2.49, 2.49]}, "by_charge": {"0": {"nearest_atoms_Å": {"Al": [2.02, 2.02, 2.05, 2.05]}, "guest_off_its_site_Å": 0.01, "largest_move_of_a_host_atom_Å": 0.44, "the_cell's_moment_μB": 0, "highest_filled_orbital": {"eV": -0.08, "percent_on_the_guest": 0}, "lowest_empty_orbital": {"eV": 1.96, "percent_on_the_guest": 6}}}}, "DD-RSH-CAM": {"moments_and_shares": "Hirshfeld's and Voronoi's, in our DFT code", "nearest_atoms_of_the_replaced_atom_Å": {"Al": [2.46, 2.46, 2.49, 2.49]}, "by_charge": {"0": {"nearest_atoms_Å": {"Al": [2.01, 2.02, 2.04, 2.04]}, "guest_off_its_site_Å": 0.01, "largest_move_of_a_host_atom_Å": 0.45, "the_cell's_moment_μB": 0, "highest_filled_orbital": {"eV": -0.08, "percent_on_the_guest": 0}, "lowest_empty_orbital": {"eV": 2.06, "percent_on_the_guest": 6}}}}}, "structure": {"host": {"relaxed_in": "r²SCAN", "relaxed_by": "our DFT code", "cell": {"a": 11.485}, "sites": [["Al", "16e", 0.13, 0.13, 0.13], ["Al", "16e", 0.6246, 0.6246, 0.6246], ["Sb", "4a", 0, 0, 0], ["As", "4b", 0.5, 0.5, 0.5], ["As", "24g", 0.5005, 0.25, 0.25]], "starting_structure": "an ordered model of a disordered alloy, made by putting other elements into a structure from the Materials Project or the Crystallography Open Database and relaxing it with the learned potential PET-OMat"}, "defect_in_r²SCAN": {"supercell_vectors_Å": [[0.0, 11.485, 0.0], [-11.485, 0.0, 0.0], [0.0, 0.0, 11.485]], "the_16_nearest_atoms_from_the_guest_by_charge_Å": {"0": [["Al", -1.21, 1.14, -1.14], ["Al", -1.21, -1.14, 1.15], ["Al", 1.18, -1.19, -1.18], ["Al", 1.18, 1.18, 1.19], ["As", -2.77, -2.78, 0.01], ["As", -2.78, 2.78, -0.01], ["As", -2.77, 0.01, -2.79], ["As", -2.78, -0.01, 2.79], ["As", 0.0, -2.79, -2.78], ["As", 2.79, 2.78, 0.0], ["As", 2.79, 0.0, -2.78], ["As", 0.0, 2.79, 2.79], ["As", 2.79, -2.79, 0.0], ["As", 2.79, 0.0, 2.79], ["Sb", -0.01, 2.8, -2.8], ["Sb", 0.0, -2.8, 2.8]]}}}, "notes": {"on all the methods": ["Charges from +2 to −2 were calculated, in a supercell of 64 atoms whose images lie 11.5 Å apart. There, at one mean-value k-point, away from Γ, VASP relaxed 44 defect structures with PBEsol, and then, with r²SCAN, the best at each charge that the defect held. A relaxation stops, often at its first step in the second functional, once it is predicted to gain under 4 meV more in the first or 8 meV in the second (16 after its first step), and that gain is counted. One that runs out of steps may have up to 50 meV left. The size correction (after Kumagai and Oba) uses a static permittivity of 10.5. Of the structures in PBEsol, 8 began from random distortions on the reported site, at charges of 0 and −1. Where PBEsol left other forms near the best there, the lowest few were relaxed in r²SCAN too. That stage found no clearly lower state that is counted. Each of two sites of As had its own search through the charges. The numbers here are for the site As2, on which the defect costs least in r²SCAN, to within 0.1 eV, in mid-gap.", "The levels on the other site are only for information, and are from r²SCAN's energies in the first supercell, counted from HSE06's valence-band top. On As1 it costs 0.23 eV more in mid-gap, and has no level in the gap.", "An electron that might trap itself beside it wasn't sought.", "Only the nearest neighbours are listed, so longer bonds may be left out.", "An element's sites are numbered in the order in which the structure lists them.", "Every value leaves out spin–orbit coupling, which in r²SCAN narrows the host's gap by 0.13 eV (9%).", "The host was relaxed with its symmetry kept. On a coarser k-mesh that both codes took, VASP's gap with the supercell's PAW files differs from our DFT code's in HSE06 by +0.020 eV (+1.2%), and in DD-RSH-CAM by +0.085 eV (+4.8%). The conduction-band bottom is set by our DFT code's gap, so depths below it from VASP's cells would change by as much against VASP's own.", "DD-RSH-CAM's share of exact exchange comes from the electronic permittivity in r²SCAN, and wasn't made self-consistent. Fitted to the screening in the random-phase approximation on r²SCAN's bands, its inverse range is 1.18 Å⁻¹.", "The search can still miss a lower structure. In 91 settled defects of a random sample, twelve further random starting structures at each charge that they held lowered the least energy at some Fermi level by over 0.1 eV in 11, in r²SCAN's first supercell. The median of those falls was 0.4 eV (17% of the gap), and the largest 1.9 eV. Counting unstable charges too, 27 of 424 states fell by over 0.1 eV. This record's values include no such further random structures.", "To scale any error here, 0.1 eV is 6% of this crystal's gap in HSE06. The tests and other runs of ours that the methods' notes cite mostly used earlier builds of the programs."], "on r²SCAN": ["Aligned by the mean electrostatic potential, HSE06's valence-band top lies 0.25 eV below r²SCAN's, and its conduction-band bottom 0.03 eV above r²SCAN's, whose gap is 1.37 eV with the supercell's settings. Unless it is said below, a deep level stays put while those edges move, so its depth changes by that edge's shift.", "With r²SCAN, VASP also relaxed the states that are stable or nearly so in a larger supercell, of 128 atoms whose images lie 16.2 Å apart, and corrected them likewise. That changed their energies by −0.02 eV at 0 and −0.09 eV at −1. In that cell they and the perfect crystal were last relaxed with four k-points in place of one, which by itself changed their energies by up to 0.01 eV, except that a state with a trapped or a widely spread carrier kept one, and takes that change from a state without it. The results include those changes, while the structures are the first cell's. Any other charge takes the change of the nearest one that was repeated. Counting from the valence-band top, the first cell alone gave no level in the gap.", "The defect is neutral at every Fermi level, with no level in the gap. No negative state was found to be stable in the gap (though the crossing (0/−1) lies only 0.17 eV inside the conduction band).", "At a charge of 0, it has 4 Al at 2.02 to 2.05 Å, where As had 4 Al at 2.46 to 2.49 Å.", "These energies put the crystal 20 meV per atom above its competing phases of other formulas, which is within the functional's error, so it is taken as level with them, which narrows the chemical potentials' range or fixes them.", "With the Fermi level at the valence-band top, the formation energy is 4.74 eV at a charge of +2. By these runs that charge is never stable, and in a larger cell the defect may not keep it.", "N₂ is taken as no richer than at 1000 K and 1 bar, and all else is at 0 K.", "At a charge of −1 and −2, where it isn't stable, the last carriers may be the band's own, which only so small a cell holds near the defect.", "The chemical potentials rest on energies at 0 K in r²SCAN, by our DFT code, of the elements, the host and any competing phases, each relaxed within its symmetry and searched for lower magnetic states in small cells. Those phases were picked from lists of known and predicted crystals by earlier calculations and learned potentials' estimates, so one may have been missed. Unmeasured cells that seem to be only the host with a little of the guest weren't counted.", "The formation energy depends only on the difference between the two chemical potentials, and other pairs may give the same."], "on HSE06": ["Our DFT code then relaxed the perfect cell and four of the defect's structures in HSE06, on the same lattice. The perfect cell's atoms moved by up to 0.01 Å, which gained 0.00 eV, and the defect's structures were given the same moves beforehand. The valence-band top and the gap of 1.66 eV are HSE06's by our DFT code for the crystal's own cell, whose atoms were relaxed likewise, but on a k-mesh and with its symmetry kept. That widened the gap by 0.01 eV.", "At each structure's end our DFT code searched for a lower electronic state, with the net spin free. The atoms were held in that search, so it can miss a state that is lower only once they have moved. For the states that count it found none more than 0.03 eV lower.", "With r²SCAN, VASP also relaxed the states that are stable or nearly so in a larger supercell, of 128 atoms whose images lie 16.2 Å apart, and corrected them likewise. That changed their energies by −0.02 eV at 0 and −0.09 eV at −1. In that cell they and the perfect crystal were last relaxed with four k-points in place of one, which by itself changed their energies by up to 0.01 eV, except that a state with a trapped or a widely spread carrier kept one, and takes that change from a state without it. HSE06 wasn't run in that cell, and its energies at those charges are given the same changes. Any other charge takes the change of the nearest one that was repeated.", "The defect is neutral at every Fermi level, with no level found in the gap. No positive state was found to be stable in the gap. No negative state was found to be stable in the gap (though the crossing (0/−1) lies only 0.15 eV inside the conduction band).", "Counting from the valence-band top, the study from r²SCAN's energies, in HSE06's gap of 1.65 eV on r²SCAN's structure, has no level in the gap.", "At a charge of 0, it has 4 Al at 2.02 to 2.05 Å, where As had 4 Al at 2.46 to 2.49 Å.", "The defect's own relaxation in HSE06 gained 0.01 eV at +2, 0.01 eV at 0, 0.01 eV at −1 and 0.02 eV at −2."], "on DD-RSH-CAM": ["Our DFT code then relaxed the perfect cell and four of the defect's structures in DD-RSH-CAM, on the same lattice. The perfect cell's atoms moved by up to 0.01 Å, which gained 0.00 eV, and the defect's structures were given the same moves beforehand. The valence-band top and the gap of 1.78 eV are DD-RSH-CAM's by our DFT code for the crystal's own cell, whose atoms were relaxed likewise, but on a k-mesh and with its symmetry kept. That hardly changed the gap. DD-RSH-CAM's share of exact exchange falls from 100% at short range to 12% at long range, which is the inverse of the crystal's electronic permittivity, and is half way between at 0.4 Å.", "At each structure's end our DFT code searched for a lower electronic state, with the net spin free. The atoms were held in that search, so it can miss a state that is lower only once they have moved. For the states that count it found none more than 0.03 eV lower.", "With r²SCAN, VASP also relaxed the states that are stable or nearly so in a larger supercell, of 128 atoms whose images lie 16.2 Å apart, and corrected them likewise. That changed their energies by −0.02 eV at 0 and −0.09 eV at −1. In that cell they and the perfect crystal were last relaxed with four k-points in place of one, which by itself changed their energies by up to 0.01 eV, except that a state with a trapped or a widely spread carrier kept one, and takes that change from a state without it. DD-RSH-CAM wasn't run in that cell, and its energies at those charges are given the same changes. Any other charge takes the change of the nearest one that was repeated.", "The defect is neutral at every Fermi level, with no level found in the gap. No positive state was found to be stable in the gap. No negative state was found to be stable in the gap (though the crossing (0/−1) lies only 0.03 eV inside the conduction band).", "Counting from the valence-band top, the study from r²SCAN's energies, in HSE06's gap of 1.7 eV, has no level in the gap.", "At a charge of 0, it has 4 Al at 2.01 to 2.04 Å, where As had 4 Al at 2.46 to 2.49 Å.", "The defect's own relaxation in DD-RSH-CAM gained 0.03 eV at +2, 0.03 eV at 0, 0.02 eV at −1 and 0.03 eV at −2."]}, "run_times": ["HSE06 single point, with a search for lower states, in our DFT code (64 atoms): 852 s on 8 vCPUs (Intel Xeon).", "HSE06 relaxation, with a search for lower states, in our DFT code, 5 runs (64 atoms): 560 to 2,076 s each on 8 vCPUs (AMD EPYC, Intel Xeon).", "HSE06 band edges of the host in our DFT code, 2 runs (16 atoms): 26 to 27 s each on 16 vCPUs (AMD EPYC).", "HSE06 relaxation of the host's own cell in our DFT code (16 atoms): 30 s on 8 vCPUs (AMD EPYC).", "DD-RSH-CAM single point, with a search for lower states, in our DFT code (64 atoms): 2,237 s on 8 vCPUs (Intel Xeon).", "DD-RSH-CAM relaxation, with a search for lower states, in our DFT code, 5 runs (64 atoms): 663 to 1,958 s each on 8 vCPUs (AMD EPYC, Intel Xeon).", "DD-RSH-CAM band edges of the host in our DFT code (16 atoms): 99 s on 16 vCPUs (Intel Xeon).", "DD-RSH-CAM relaxation of the host's own cell in our DFT code (16 atoms): 45 s on 8 vCPUs (AMD EPYC).", "HSE06 single point of a reference in our DFT code, 2 runs (2 atoms): 8 to 65 s each on 8 vCPUs (AMD EPYC).", "r²SCAN single point, with a search for lower states, in our DFT code, 2 runs (64 atoms): 48 to 66 s each on 8 vCPUs (AMD EPYC, Intel Xeon).", "r²SCAN single point of a reference in our DFT code, 2 runs (2 atoms): 3 to 7 s each on 8 vCPUs (AMD EPYC)."]}